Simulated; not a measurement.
{"formula": "Zr3Ti2Al4", "space_group": "C2/m", "property": "electric field gradients and quadrupole couplings", "method": {"name": "r²SCAN", "program": "dft", "known_error": "In our tests on 74 crystals, none a known magnet or with a U, 83 quadrupole couplings lay typically 10% from the measured ones, but small ones can be far off, and in four salts with nearly degenerate d orbitals Fe's Mössbauer splittings were mostly 1.6 to 3 times too large."}, "notes": ["The gradients are for atoms at rest. Vzz is the tensor's principal value of largest size. A coupling is the size of eQVzz/h, for the isotope's tabulated quadrupole moment Q (Stone, IAEA, INDC(NDS)-0833, 2021). A site's number counts its element's sites in the structure's order.", "The gradients are those of the magnetic state, whose order, uneven filling of the orbitals or slight distortion can give a site a gradient or an asymmetry that the structure's symmetry forbids. Where it makes a site's atoms differ, the largest is given. An NQR line leaves out the hyperfine field of that order, which would split it."], "caution": "Some of these results are doubtful; see the notes after them.", "values": {"sites": {"Zr1": {"Vzz_1e21_V_per_m2": -11.5, "asymmetry": 0.17, "isotope": "91Zr", "quadrupole_coupling_size_MHz": 49.0, "highest_NQR_line_MHz": 14.6}, "Zr2": {"Vzz_1e21_V_per_m2": -7.59, "asymmetry": 0.27, "isotope": "91Zr", "quadrupole_coupling_size_MHz": 32.3, "highest_NQR_line_MHz": 9.56}, "Ti": {"Vzz_1e21_V_per_m2": 2.39, "asymmetry": 0.81, "isotope": "49Ti", "quadrupole_coupling_size_MHz": 14.3, "highest_NQR_line_MHz": 2.85}, "Al1": {"Vzz_1e21_V_per_m2": -2.17, "asymmetry": 0.55, "Vzz_axis": "along b", "isotope": "27Al", "quadrupole_coupling_size_MHz": 7.68, "highest_NQR_line_MHz": 2.19}, "Al2": {"Vzz_1e21_V_per_m2": 2.18, "asymmetry": 0.66, "Vzz_axis": "at 78° to its shortest bond (to Al)", "isotope": "27Al", "quadrupole_coupling_size_MHz": 7.73, "highest_NQR_line_MHz": 2.16}}}, "structure": {"cell": {"a": 10.275, "b": 4.504, "c": 8.54, "beta": 121.24}, "sites": [["Zr", "2a", 0, 0, 0], ["Zr", "4i", 0.3406, 0, 0.3249], ["Ti", "4i", 0.3538, 0, 0.6837], ["Al", "4i", 0.0476, 0, 0.3818], ["Al", "4i", 0.2929, 0, 0.9553]], "relaxed_in": "r²SCAN", "starting_structure": "a calculated one from the Alexandria database"}, "ground_state": {"method": "r²SCAN", "program": "dft", "energy_above_hull_meV_per_atom": 98, "magnetic_order": "antiferromagnetic"}, "notes_on_the_results": {"notes": ["By Löwdin's projections, Al1's p orbital along the axis of Vzz holds 0.93 electrons, and the two across it 0.82 each on average; Al2's p orbital along the axis of Vzz holds 0.78 electrons, and the two across it 0.83 each on average. These counts move charge from anions to cations, so they compare only between sites with like neighbours, and to about 0.03 electron. In our tests an imbalance of under 0.2 electron followed the gradient poorly.", "At Zr1, Zr2 and Ti, a coarser mesh of k-points may change the gradient by up to a quarter, or by 0.04 × 10²¹ V/m² where it is small.", "Where the asymmetry is near 1, Vzz's sign and axis say little.", "The remaining notes are on the crystal's structure and ground state.", "Only some starts reach its moments, and DFT often gives such a metal moments that the real one lacks, so this one's may not be real."]}, "run_times": {"this_property": ["r²SCAN single point with electric field gradients, 2 runs (18 atoms, spin-polarised): 79 s (588 k-points) and 86 s (288 k-points) on 16 vCPUs.", "r²SCAN single point (18 atoms, 324 k-points, spin-polarised): 2.5 min on 16 vCPUs (Intel Xeon).", "Together these used 85 vCPU-minutes."]}}